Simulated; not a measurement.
{"formula": "TaRuRhIn", "space_group": "F-43m", "property": "Bader charges", "method": {"name": "r²SCAN, with Bader's analysis of the density", "program": "our DFT code", "known_error": "In our tests on over 100 crystals, our DFT code's and VASP's mean charges of an element differed by 0.01 e in the median, and by about 0.3 e at most, in perchlorates, where our DFT code's match a calculation with all the electrons."}, "notes": ["A Bader charge is not an oxidation state: in a salt it's usually smaller, and in an alloy it also counts how the atoms share the space.", "Our own script averages the atoms' charges, and gives any maximum of the density on a bond between two like atoms of a non-metal or metalloid to those atoms.", "Electrons between the atoms, as in an electride, count as an atom's unless the density has a maximum there.", "The values leave out spin–orbit coupling.", "The remaining notes are on the crystal's structure and ground state.", "The magnetic orders were compared without spin–orbit coupling, which is strong on Ru and Rh, and can change which is lowest."], "caution": "The crystal's structure or ground state is in some doubt; see the notes after the results.", "structure": {"cell": {"a": 6.357}, "sites": [["Ta", "4a", 0, 0, 0], ["Ru", "4c", 0.25, 0.25, 0.25], ["Rh", "4d", 0.75, 0.75, 0.75], ["In", "4b", 0.5, 0.5, 0.5]], "relaxed_in": "r²SCAN", "starting_structure": "a calculated one from the Alexandria database"}, "values": {"mean_charges_e": {"Ta": 1.38, "Ru": -0.93, "Rh": -0.94, "In": 0.49}, "mean_basin_volumes_Å3": {"Ta": 13.7, "Ru": 18.1, "Rh": 17.7, "In": 14.7}}, "ground_state": {"method": "r²SCAN", "program": "our DFT code", "energy_above_hull_meV_per_atom": 68, "magnetic_order": "ferromagnetic"}, "notes_on_the_results": {"notes": ["The remaining notes are on the crystal's structure and ground state.", "DFT often gives a metal weak moments that the real one lacks, so this one's may not be real."]}, "run_times": {"this_property": ["Our DFT code, r²SCAN single point with Bader charges (4 atoms, 3,456 k-points, spin-polarised): 46 s on 4 vCPUs (AMD EPYC)."]}}